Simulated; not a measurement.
{"formula": "YbAsO4", "space_group": "I4_1/amd", "property": "lattice thermal conductivity", "of": {"temperature_K": 600}, "method": {"name": "the phonons' Boltzmann equation with three-phonon, four-phonon and isotope scattering but none by spins, and wave-like tunnelling between branches, on forces from r²SCAN", "program": "The DFT code, phono3py 4.13 and FourPhonon 1.3, with our own scripts for the force constants", "known_error": "In our test of r²SCAN near 300 K on 44 crystals that are bonded in three dimensions, it lay typically 13% above single crystals' measured values and 50% above polycrystals', and one in ten was off by a factor of 2. None of those was a metal or a magnet, or held hydrogen."}, "notes": ["The conductivity is a mean over directions, for the perfect lattice as it is at 0 K, whether or not that survives to this temperature.", "The force constants were fitted to the forces in 40 randomly displaced supercells, with Born charges found by perturbation theory with PBEsol+U, on the crystal as relaxed in that, with a U of 5.4 eV on Yb.", "The strongest bonds set the cubic forces' share, which says little of a loosely held atom.", "The carriers' medians are weighted by the heat that each mode carries, and that of the free path needn't be the product of the other two. These medians follow whichever modes still carry the heat, so more scattering can raise them.", "Branches are counted from the lowest at each wavevector.", "The phonons' mesh has 686 wavevectors, and a listed mode's share of the heat is that of all its equivalent wavevectors together. The modes nearest Γ also stand for the longer waves that the mesh misses, so their shares, and those of the lowest frequencies, depend on the mesh.", "Tunnelling between branches is in the conductivity, and is left out of the shares of the heat and of the medians.", "The heat capacity and the diffusivity too are the vibrations' alone.", "Wavevectors q are in the reciprocal axes of the conventional cell.", "The values leave out spin–orbit coupling.", "The remaining notes are on the crystal's structure and ground state.", "r²SCAN binds trivalent Yb too weakly, by about 0.6 eV for each Yb atom beyond its usual error, and divalent YbCl₂ by 0.4, in our tests against measurement. It also puts Yb's filled 4f levels too high, which narrows the gap of a compound of divalent Yb or closes it.", "Beside the open 4f shell of trivalent Ce, Eu or Yb, the gap in r²SCAN usually opens at the 4f levels, and was 4 to 8 times too narrow in our tests on five oxides.", "With spin–orbit coupling a gap in r²SCAN is usually too narrow, so it needn't be nearer the real one than the gap without.", "r²SCAN can choose the wrong magnetic order, or give one to a crystal that really has none."], "caution": "Some of these results are doubtful; see the notes after them.", "values": {"conductivity_W_per_m_K": 4.5, "conductivity_by_axis_W_per_m_K": {"a": 4.1, "b": 4.1, "c": 5.1}, "isotopically_pure_conductivity_W_per_m_K": 4.5, "conductivity_in_100_nm_grains_W_per_m_K": 3.5, "conductivity_by_axis_within_one_100_nm_grain_W_per_m_K": {"a": 3.2, "b": 3.2, "c": 4.0}, "frequency_below_which_heat_is_carried_in_100_nm_grains_cm-1": {"50%": 74, "90%": 257}, "percent_of_heat_by_the_lowest_three_branches_in_100_nm_grains": 69, "lattice_thermal_diffusivity_mm2_per_s": 1.5, "isochoric_heat_capacity_MJ_per_m3_K": 2.96, "heat_carriers": {"median_free_path_nm": 19, "median_speed_km_per_s": 3.0, "median_lifetime_ps": 6.2, "percent_of_heat_capacity_that_carries_half_the_heat": 1.1}, "frequency_below_which_heat_is_carried_cm-1": {"50%": 64, "90%": 169}, "percent_of_heat_by_frequency_cm-1": {"0 to 50": 34, "50 to 100": 42, "100 to 150": 12, "150 to 200": 4, "200 to 250": 1, "250 to 300": 2, "300 to 350": 1, "350 to 400": 1, "over 400": 4}, "percent_of_heat_by_branch": {"1": 33, "2": 24, "3": 19, "4": 2, "5": 3, "6": 3, "7 to 36": 16}, "modes_that_carry_the_most_heat": [{"branch": 3, "at": "q = (1/7, 0, 1/7)", "equivalent_wavevectors": 8, "frequency_cm-1": 64, "speed_km_per_s": 6.1, "lifetime_ps": 8.6, "percent_of_heat": 4.1}, {"branch": 2, "at": "q = (1/7, 0, 0)", "equivalent_wavevectors": 4, "frequency_cm-1": 22, "speed_km_per_s": 3.1, "lifetime_ps": 59, "percent_of_heat": 4.0}, {"branch": 1, "at": "q = (1/7, 0, 0)", "equivalent_wavevectors": 4, "frequency_cm-1": 13, "speed_km_per_s": 1.8, "lifetime_ps": 150, "percent_of_heat": 3.5}, {"branch": 1, "at": "q = (1/7, 0, 1/7)", "equivalent_wavevectors": 8, "frequency_cm-1": 27, "speed_km_per_s": 2.8, "lifetime_ps": 32, "percent_of_heat": 3.2}, {"branch": 3, "at": "q = (1/7, 0, 0)", "equivalent_wavevectors": 4, "frequency_cm-1": 42, "speed_km_per_s": 6.0, "lifetime_ps": 12, "percent_of_heat": 2.9}, {"branch": 3, "at": "q = (1/7, 1/7, 1/7)", "equivalent_wavevectors": 8, "frequency_cm-1": 70, "speed_km_per_s": 5.7, "lifetime_ps": 7.4, "percent_of_heat": 2.7}, {"branch": 2, "at": "q = (1/7, 0, 1/7)", "equivalent_wavevectors": 8, "frequency_cm-1": 39, "speed_km_per_s": 3.7, "lifetime_ps": 13, "percent_of_heat": 2.3}, {"branch": 1, "at": "q = (2/7, 1/7, 0)", "equivalent_wavevectors": 8, "frequency_cm-1": 46, "speed_km_per_s": 4.7, "lifetime_ps": 8.9, "percent_of_heat": 1.9}], "heat_capacity_weighted_anharmonic_linewidth_percent_of_frequency": 3.7, "cubic_forces_at_classical_thermal_displacements_percent_of_harmonic": 20, "four_phonon_percent_of_heat_carrying_phonons_scattering": 12, "tunnelling_percent_of_conductivity": 11}, "structure": {"origin_choice": 2, "cell": {"a": 6.985, "c": 6.245}, "sites": [["Yb", "4a", 0, 0.75, 0.125], ["As", "4b", 0, 0.25, 0.375], ["O", "16h", 0, 0.0676, 0.198]], "relaxed_in": "r²SCAN", "starting_structure": "a measured one from the Crystallography Open Database"}, "ground_state": {"method": "r²SCAN", "program": "dft", "energy_above_hull_meV_per_atom": 0, "magnetic_order": "antiferromagnetic", "kind_of_order_is_decided_in_this_method": false}, "notes_on_the_results": {"notes": ["The forces are those of the antiferromagnetic state that was calculated, at 0 K. Its spins then have less symmetry than the crystal, so the fit averages the force constants over their domains, and misses the harmonic forces by 1.7%. Heat that the spins carry is left out, and so is their scattering of phonons. That scattering would lower the lattice's part, above all where the spins are disordered. In our test at 300 K, MnF₂, MnO and MnTe, and NiO and Fe₂O₃ with a U, came out at 0.7 to 1.4 times their measured conductivities, but Cr₂O₃ at 3.4 times.", "The conductivity would be 16% higher without four-phonon scattering, and 1% higher in the relaxation-time approximation.", "Our own correction for the longest sound waves, which phono3py's mesh samples poorly, gives 12% of the conductivity.", "The grains' walls are taken to scatter every phonon. The conductivity in grains includes 0.47 W/(m K) of tunnelling, which was calculated again with the walls' scattering added to the modes' widths. The values by axis within one grain include tunnelling.", "Tunnelling isn't calculated again for the mean values without four-phonon scattering and with one isotope of each element, but is held at 0.47 W/(m K).", "By the fitted force constants, the lowest optical mode at Γ is 83 cm⁻¹, moving the atoms mostly perpendicular to c, with 100% of its kinetic energy on O; and the lowest mode of the waves that double the cell, at the zone-boundary point q = (0, 0, 1), is 57 cm⁻¹, moving the atoms mostly perpendicular to c, with 67% of its kinetic energy on Yb, 19% on As and 13% on O. A mode can be low because its atoms are heavy, so these shares needn't show which atom is held most loosely.", "The fitted force constants give no imaginary phonon.", "Its stability wasn't tested further by a spectrum from frozen waves.", "The remaining notes are on the crystal's structure and ground state.", "The magnetic order is undecided, since the states that were compared may fill their orbitals differently."]}, "run_times": {"this_property": ["Drawing of randomly displaced supercells: 2 s on 4 vCPUs (AMD EPYC).", "r²SCAN single point, 44 runs (spin-polarised): from 55 s (72 atoms, 2×2×2 k-mesh) to 7.4 min (120 atoms, 6 k-points) on 16 vCPUs, summing to 1.8 h.", "PBEsol+U single point, 4 runs (24 atoms, spin-polarised): from 17 s (18 k-points, light settings) to 64 s (32 k-points) on 4 vCPUs (AMD EPYC), summing to 2.3 min.", "PBEsol+U single point (24 atoms, 144 k-points, spin-polarised): 45 s on 16 vCPUs (AMD EPYC).", "PBEsol+U search for the lowest filling of the orbitals, 2 runs (24 atoms, 12 k-points, spin-polarised, light settings): 12 s to 1.9 min each on 4 vCPUs (AMD EPYC).", "PBEsol+U relaxation (24 atoms, 32 k-points, spin-polarised, 8 steps): 1.9 min on 16 vCPUs (AMD EPYC).", "PBEsol+U single point with band energies, 2 runs (24 atoms, 144 k-points, spin-polarised): 55 s (bands at 36 k-points) and 67 s (bands at 89 k-points) on 16 vCPUs (AMD EPYC).", "PBEsol+U DFPT permittivity and Born charges with their ground state (24 atoms, 48 k-points, 192-point k-mesh for the field's response in a reduced basis, spin-polarised): 6.6 min on 16 vCPUs (AMD EPYC).", "phono3py and FourPhonon, phonon Boltzmann transport with three-phonon scattering and randomly sampled four-phonon processes, after a fit of force constants to given forces (12 atoms, 686 three-phonon q-points): 3.5 min on 16 vCPUs (AMD EPYC).", "Together these used 34 vCPU-hours."]}}